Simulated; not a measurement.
{"formula": "NbHSeS", "space_group": "R3m", "property": "Bader charges", "method": {"name": "r²SCAN+rVV10, with Bader's analysis of the density", "program": "our DFT code", "known_error": "In our tests on over 100 crystals, our DFT code's and VASP's mean charges of an element differed by 0.01 e in the median, and by about 0.3 e at most, in perchlorates, where our DFT code's match a calculation with all the electrons."}, "notes": ["A Bader charge is not an oxidation state: in a salt it's usually smaller, and in an alloy it also counts how the atoms share the space.", "Our own script averages the atoms' charges, and gives any maximum of the density on a bond between two like atoms of a non-metal or metalloid to those atoms.", "The remaining notes are on the crystal's structure and ground state.", "The gap in r²SCAN+rVV10 is typically 20 to 30% too narrow, by our tests."], "values": {"mean_charges_e": {"Nb": 1.81, "H": -0.43, "Se": -0.59, "S": -0.8}, "mean_basin_volumes_Å3": {"Nb": 11.3, "H": 4.2, "Se": 25.2, "S": 23.5}}, "structure": {"cell": {"a": 3.377, "c": 19.512}, "sites": [["Nb", "3a", 0, 0, 0], ["H", "3a", 0, 0, 0.3368], ["Se", "3a", 0, 0, 0.7581], ["S", "3a", 0, 0, 0.5846]], "relaxed_in": "r²SCAN+rVV10", "starting_structure": "a calculated one from the Alexandria database"}, "ground_state": {"method": "r²SCAN+rVV10", "program": "our DFT code", "energy_above_hull_meV_per_atom": 0, "magnetic_order": "none"}, "run_times": {"this_property": ["Our DFT code, r²SCAN+rVV10 single point with Bader charges (4 atoms, 722 k-points): 18 s on 4 vCPUs (Intel Xeon)."]}}